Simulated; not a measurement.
{"formula": "AgMn7O12", "space_group": "Im-3", "property": "plasma frequency and Fermi velocity", "method": {"name": "r²SCAN+U (U = 1.7 eV on Mn)", "program": "The DFT code and BoltzTraP2 26.3.1", "known_error": "In our tests on 28 metals, its plasma frequencies missed the measured ones by 13% in the median and were mostly too high, most of all in the magnets Fe and FeSn, at 1.7 and 2.6 times the measured."}, "notes": ["BoltzTraP2 interpolated the bands from 76 irreducible k-points. The sums over the Fermi surface are at 300 K, without spin–orbit coupling. The plasma frequency is Drude's, unscreened. All electrons are taken to have one mean free path λ, which isn't calculated. Correlations that make electrons heavier are left out.", "These figures depend on the U, and this method can leave a real Mott insulator metallic.", "These are the figures of the magnetic order that is given, and can change much with that order.", "The remaining notes are on the crystal's structure and ground state.", "r²SCAN+U can choose the wrong magnetic order, or give one to a crystal that really has none."], "caution": "The crystal's structure or ground state is in some doubt; see the notes after the results.", "values": {"plasma_frequency_eV": 2.6, "rms_fermi_velocity_1e5_m_per_s": 3.63, "resistivity_times_mean_free_path_1e-16_ohm_m2": 27.6, "spin_polarisation_of_current_percent": 100}, "structure": {"cell": {"a": 7.348}, "sites": [["Ag", "2a", 0, 0, 0], ["Mn", "6b", 0, 0.5, 0.5], ["Mn", "8c", 0.25, 0.25, 0.25], ["O", "24g", 0, 0.1847, 0.3143]], "relaxed_in": "r²SCAN+U (U = 1.7 eV on Mn)", "starting_structure": "a calculated one from the Alexandria database"}, "ground_state": {"method": "r²SCAN+U", "program": "dft", "energy_above_hull_meV_per_atom": 33, "magnetic_order": "ferromagnetic", "kind_of_order_is_decided_in_this_method": false}, "notes_on_the_results": {"notes": ["The mean plasma frequency is 2.60 eV for the majority spin and 0.00 eV for the minority spin, which add in squares. In these sums the two spins have 0.20 and 0.00 states per eV and atom. With one relaxation time, the current's spin polarisation is 100%, in favour of the majority spin.", "The remaining notes are on the crystal's structure and ground state.", "The Mn ions lie on a symmetry axis and, by a rough count from the net moment, may have their d level partly filled, and no run started from a Jahn–Teller distortion that alternates from ion to ion. So r²SCAN+U could have missed a gap that needs such a distortion, or an order of the orbitals or charges.", "The crystal comes out as a metal with its U, which suits insulators: a U favours moments, and an order of charges or orbitals that would open a gap can be missed."]}, "run_times": {"this_property": ["r²SCAN+U single point with band energies, 3 runs (20 atoms, 8×8×8 k-mesh, spin-polarised): from 11 s (bands at 35 k-points) to 48 s (bands at 320 k-points) on 16 vCPUs, summing to 80 s.", "BoltzTraP2, band interpolation and Boltzmann transport, 2 runs (20 atoms, 5 bands): 4 s (35 irreducible k-points) and 4 s (76 irreducible k-points) on 4 vCPUs (AMD EPYC).", "Together these used 22 vCPU-minutes."]}}